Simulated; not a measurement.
{"formula": "K2ScPuO6", "space_group": "Fm-3m", "property": "band gap", "method": {"name": "HSE06, without phonons or spin–orbit coupling", "program": "dft", "known_error": "We have no test on such magnets, and in our tests on four magnetic dioxides of actinides HSE06 missed the measured gap by 0.3 eV on average."}, "notes": ["Whether the gap is direct is judged in the zone of the magnetic cell, which is twice as large as the crystal's primitive cell and folds its bands.", "Spin–orbit coupling, which is left out, splits a partly filled f shell, and may change this gap markedly.", "The remaining notes are on the crystal's structure and ground state.", "A partly filled 5f shell has several states in r²SCAN, and a calculation can end in one that is up to 0.1 eV per atom above the lowest, with another gap and another ranking of the magnetic orders.", "r²SCAN puts the filled 5f levels of plutonium too high and the empty ones too low, so the real gap may be much wider than r²SCAN's, as it was by 1.5 to 2 eV in our tests of three dioxides.", "r²SCAN can choose the wrong magnetic order, or give one to a crystal that really has none."], "caution": "The crystal's structure or ground state is in some doubt; see the notes after the results.", "values": {"band_gap_eV": 2.9, "gap_type": "indirect", "least_direct_gap_eV": 2.94, "band_gap_with_spin_orbit_eV": null}, "structure": {"cell": {"a": 8.23}, "sites": [["K", "8c", 0.25, 0.25, 0.25], ["Sc", "4a", 0, 0, 0], ["Pu", "4b", 0.5, 0.5, 0.5], ["O", "24e", 0.2566, 0, 0]], "relaxed_in": "r²SCAN", "starting_structure": "a calculated one from the Alexandria database"}, "ground_state": {"method": "r²SCAN", "program": "dft", "energy_above_hull_meV_per_atom": 0, "band_gap_eV": 1.92, "band_gap_with_spin_orbit_eV": 1.51, "magnetic_order": "antiferromagnetic"}, "notes_on_the_results": {"notes": ["HSE06 with spin–orbit coupling isn't set up here for magnets. The change that the coupling makes in r²SCAN would leave a gap of 2.49 eV, but what it does to this partly filled shell there needn't hold in HSE06.", "The remaining notes are on the crystal's structure and ground state.", "The ground state's moments on plutonium are the spins alone, without the orbital moments that spin–orbit coupling brings. The real moments on plutonium, and their order, may be quite different, or they may vanish."]}, "run_times": {"this_property": ["HSE06 single point with band energies, 2 runs (20 atoms, 36 k-points, bands at 5 k-points, spin-polarised): 5.2 to 5.8 min each on 16 vCPUs (Intel Xeon).", "PBEsol+U single point, 2 runs (20 atoms, 16 k-points, spin-polarised): 7 s each on 4 vCPUs (AMD EPYC).", "PBEsol+U search for the lowest filling of the orbitals (20 atoms, 16 k-points, spin-polarised, light settings): 11 s on 4 vCPUs (AMD EPYC).", "Together these used 3.0 vCPU-hours."]}}